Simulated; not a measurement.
{"formula": "VNi6Pt", "space_group": "P-6m2", "property": "magnetic moments under pressure", "method": {"name": "r²SCAN, from cells of slightly less and more volume with the shape and atoms relaxed, at 0 K", "program": "dft", "known_error": "In our tests of r²SCAN on three strongly magnetic metals, the net moment's fall with pressure was within 12% of the measured one in two of them, but three times too small in YFe₂, and in 29 crystals whose d ln m/d ln V was 1 or more, another meta-GGA found no magnetic order in half, and typically differed by a factor of two in the rest."}, "notes": ["The values leave out spin–orbit coupling.", "The remaining notes are on the crystal's structure and ground state.", "r²SCAN can give a metal moments that are too large, or that the real one lacks, and can choose the wrong order."], "values": {"log_moment_slope_with_log_volume": 7.77, "hydrostatic_bulk_modulus_GPa": 216}, "structure": {"cell": {"a": 5.053, "c": 4.107}, "sites": [["V", "1a", 0, 0, 0], ["Ni", "3j", 0.5036, 0.4964, 0], ["Ni", "3k", 0.8329, 0.1671, 0.5], ["Pt", "1d", "1/3", "2/3", 0.5]], "relaxed_in": "r²SCAN", "starting_structure": "a calculated one from the Alexandria database"}, "ground_state": {"method": "r²SCAN", "program": "dft", "energy_above_hull_meV_per_atom": 112, "magnetic_order": "ferrimagnetic"}, "notes_on_the_results": {"notes": ["With 2% less and more volume (steps of 0.02 in ln V), and the shape and atoms relaxed, in the same magnetic order, the pressure changes by +4.55 and −4.09 GPa, which is a bulk modulus of 216 GPa. Each 1% of volume changes a by 0.34% and c by 0.32%.", "The integral of the spin density's size, which is 0.41 μB per atom, changes by −16.37% when squeezed and by +14.69% when stretched, so d ln m/d ln V is 7.77. The net moment changes by −0.057 and +0.050 μB per formula unit."]}, "run_times": {"this_property": ["r²SCAN relaxation in a fixed cell, 5 runs (8 atoms, 1,200 k-points, spin-polarised): from 13 s (1 step) to 45 s (3 steps) on 16 vCPUs, summing to 2.3 min."]}}